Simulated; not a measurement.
{"formula": "Ti2VC2", "space_group": "C2/m", "property": "plasma frequency and Fermi velocity", "method": {"name": "r²SCAN", "program": "The DFT code and BoltzTraP2 26.3.1", "known_error": "In our tests on 28 metals, its plasma frequencies missed the measured ones by 13% in the median and were mostly too high, most of all in the magnets Fe and FeSn, at 1.7 and 2.6 times the measured."}, "notes": ["BoltzTraP2 interpolated the bands from 707 irreducible k-points. The sums over the Fermi surface are at 300 K, without spin–orbit coupling. The plasma frequency is Drude's, unscreened. All electrons are taken to have one mean free path λ, which isn't calculated. Correlations that make electrons heavier are left out.", "These are the figures of the magnetic order that is given, and can change much with that order.", "The remaining notes are on the crystal's structure and ground state.", "r²SCAN can give a metal moments that are too large, or that the real one lacks, and can choose the wrong order."], "structure": {"cell": {"a": 9.592, "b": 4.34, "c": 5.967, "beta": 111.72}, "sites": [["Ti", "4i", 0.0139, 0, 0.2474], ["Ti", "4i", 0.3329, 0, 0.9169], ["V", "4i", 0.3473, 0, 0.4033], ["C", "4i", 0.1699, 0, 0.0881], ["C", "4i", 0.4958, 0, 0.7401]], "relaxed_in": "r²SCAN", "starting_structure": "a calculated one from the Alexandria database"}, "values": {"plasma_frequency_eV": 2.6, "rms_fermi_velocity_1e5_m_per_s": 2.84, "resistivity_times_mean_free_path_1e-16_ohm_m2": 22.0, "lowest_plasma_frequency_eV": 2.07, "highest_plasma_frequency_eV": 3.13, "resistivity_times_mean_free_path_along_best_axis_1e-16_ohm_m2": 17.8, "resistivity_times_mean_free_path_along_worst_axis_1e-16_ohm_m2": 33.3}, "ground_state": {"method": "r²SCAN", "program": "dft", "energy_above_hull_meV_per_atom": 73, "magnetic_order": "antiferromagnetic"}, "notes_on_the_results": {"notes": ["The plasma frequency is 3.13 eV at 3° from a, 2.49 along b and 2.07 at 3° from the normal to the ab plane, with a root mean square of 2.60. On their own k-mesh, these sums have 0.37 states per eV and atom at the Fermi level.", "The resistivity times λ is 17.8 × 10⁻¹⁶ Ω m² at 6° from a, 19.9 along b and 33.3 at 6° from the normal to the ab plane, with a harmonic mean of 22.0."]}, "run_times": {"this_property": ["r²SCAN single point with band energies, 6 runs (20 atoms, 480 k-points, spin-polarised): from 43 s (bands at 112 k-points) to 71 s (bands at 320 k-points) on 16 vCPUs (AMD EPYC), summing to 5.9 min.", "BoltzTraP2, band interpolation and Boltzmann transport, 3 runs (20 atoms, 18 bands): from 5 s (112 irreducible k-points) to 8 s (707 irreducible k-points) on 4 vCPUs (Intel Xeon), summing to 18 s.", "Together these used 95 vCPU-minutes."]}}